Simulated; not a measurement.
{"formula": "Ti2FeNiSb2", "space_group": "R3m", "property": "piezoelectric response", "method": {"name": "r²SCAN, from the Berry phases and stresses of strained cells, the Born charges and the vibrations at Γ, at 0 K", "program": "dft", "known_error": "In our tests of r²SCAN on three crystals like wurtzite, d₃₃ was 2 to 20% from the measured one, and a soft crystal's coefficients, or those whose electrons' and atoms' parts largely cancel, can be much further off."}, "notes": ["The coefficients are the independent ones of one domain, in Voigt's notation, with x along a and y in the plane of a and b. e is for a held strain, and d for a free crystal. Both change sign in the inverted crystal.", "The values leave out spin–orbit coupling."], "caution": "The crystal's structure or ground state is in some doubt; see the notes after the results.", "values": {"largest_longitudinal_e_C_per_m2": 1.66, "largest_longitudinal_d_pC_per_N": 11.3, "largest_shear_d_pC_per_N": 20.1, "size_of_hydrostatic_d_pC_per_N": 1.3, "largest_longitudinal_g_mV_m_per_N": 36.8, "largest_thickness_coupling_k2_percent": 3.9, "largest_shear_thickness_coupling_k2_percent": 9.1, "largest_clamped_film_e31f_C_per_m2": 1.85, "largest_harvesting_figure_GPa": 11.7, "e_C_per_m2": {"e15": 0.68, "e22": 1.26, "e31": 0.8, "e33": -1.05}, "d_pC_per_N": {"d15": 9.9, "d22": 8.7, "d31": 4.4, "d33": -7.5}, "elastic_constants_GPa": {"C11": 249, "C12": 94.4, "C13": 95.1, "C33": 253, "C44": 85.0, "C14": 9.5}}, "structure": {"cell": {"a": 4.176, "c": 20.228}, "sites": [["Ti", "3a", 0, 0, 0], ["Ti", "3a", 0, 0, 0.4927], ["Fe", "3a", 0, 0, 0.1182], ["Ni", "3a", 0, 0, 0.6221], ["Sb", "3a", 0, 0, 0.2447], ["Sb", "3a", 0, 0, 0.7483]], "relaxed_in": "r²SCAN", "starting_structure": "a calculated one from the Materials Project"}, "ground_state": {"method": "r²SCAN", "program": "dft", "energy_above_hull_meV_per_atom": 0, "magnetic_order": "none"}, "notes_on_the_results": {"notes": ["The longitudinal e is largest in size along (x, y, z) = (0.00, 0.95, 0.32), at +1.66 C/m². Of that, +0.37 comes from the electrons with the atoms held, and +1.29 from the atoms' shifts, to which the vibration at 271 cm⁻¹ (70% Fe, 14% Ti and 13% Sb, by kinetic energy) gives +1.06.", "A plate's most nearly longitudinal thickness vibration has a coupling k² of up to 3.9%, with the plate's normal along (x, y, z) = (0.00, 0.94, 0.33). Along it, the static permittivity with the cell held is 31.6, and the stiffness against stretching is 242 GPa. A shear thickness vibration's k² is up to 9.1%, with the normal along a. Its motion is along (x, y, z) = (0.00, 0.79, −0.61), with an e of 1.41 C/m² in size and a stiffness at zero field of 71.1 GPa. The static permittivity along that normal is 31.8.", "In a film that its substrate holds in the plane, the transverse coefficient e₃₁,f, which is the charge on its faces for a stretch in the plane, is up to 1.85 C/m² in size, with the film's normal along (x, y, z) = (0.00, −1.00, 0.02). With that normal, e₃₁,f is +1.85 C/m² for a stretch along (x, y, z) = (1.00, 0.00, 0.00), against +0.46 for one across that. Of the +1.85, +0.42 comes from the electrons with the atoms held, and +1.43 from the atoms' shifts, to which the vibration at 271 cm⁻¹ (70% Fe, 14% Ti and 13% Sb, by kinetic energy) gives +1.29. The harvesting figure e₃₁,f²/ε is up to 11.7 GPa, with the normal along (x, y, z) = (0.00, −1.00, 0.02), where the film's relative permittivity is 33.2.", "In size, the largest longitudinal d is 11.3 pC/N, along (x, y, z) = (0.00, 0.95, 0.31). The largest voltage coefficient g of a plate with electrodes on its faces, which is d over the free crystal's permittivity, both along its normal, is 36.8 mV m/N, along (x, y, z) = (0.00, 0.95, 0.33). The largest shear coefficient of any cut is 20.1 pC/N in size, with the field along a, and the shear in a plane that contains the field. The hydrostatic coefficient, which is the polarisation that an equal pressure on all sides gives, is 1.3 pC/N in size. For a field along the polar axis, in whichever sense gives the larger result, the least of the three principal strain coefficients is −4.4 pC/N.", "The remaining notes are on the crystal's structure and ground state.", "Without spin–orbit coupling, a narrow gap in r²SCAN of a compound of Sb, Te, Hg or Tl can be too wide as well as too narrow."]}, "run_times": {"this_property": ["r²SCAN DFPT Γ-point phonons, permittivity and Born charges with their ground state (6 atoms, 256 k-points, further k-points of its own for the field's response): 19 s on 16 vCPUs (AMD EPYC).", "r²SCAN single point with Berry-phase polarisation, 5 runs (6 atoms, 8×8×8 k-mesh): 17 to 33 s each on 4 vCPUs, summing to 2.3 min.", "Together these used 14 vCPU-minutes."]}}